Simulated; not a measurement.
{"title": "Electromigration: the electrons' wind on dissolved Pd as it jumps into a vacancy of W", "method": "Plane-wave PAW DFT, at 570 eV with a Fermi–Dirac smearing of 0.1 eV and no spin–orbit coupling, in a cell of 64 sites at the cold lattice. r²SCAN relaxed this named jump's ends, from shaken starts, and its path, by a nudged elastic band of five images, and searched its start and top for lower electronic states. Other routes through the crystal weren't searched here. On a spline through that band, and with no further relaxation, 9 images (half of them by symmetry) gave self-consistent Hamiltonians on 5×5×5 k-points, which the program projected on s, p and d orbitals on 2×2×2. The highest energy is that of a parabola through the top three. The wind is from our own script, and not from that program. It sets each Hamiltonian into the infinite crystal, solves for the scattered waves at the Fermi level (broadened by 0.06 eV) to all orders, fills them as a current would with one relaxation time for all, and sums their work on the atom and its yielding neighbours. Between images it interpolates the Hamiltonians by a cubic, and takes more points of that wherever the force peaks. PBEsol, RPBE and LAK take the same path, scaled to each one's own volume of the crystal, and start from the same spin state. This is a jump in the bulk, whereas atoms in a thin line mostly move along its boundaries and faces. LAK's energies aren't given.", "our tests": "From cells of 64 sites to ones of 108 or 125, r²SCAN's K changed by 1 to 11% for the own atoms of Al, Cu and Mo, by 9 µΩ·cm (over half of a value near zero) for Rh's, and by 40% for Ni in NiAl. From about 100 sites to twice as many, it changed by 7% for that jump and by 4% for one of Al in CuAl2. Twice as many images changed it by 2% or less for Mn in Cu and Nb in Al3Nb, by 3 and 12 µΩ·cm (17% and nearly all, of values near zero) for Ir in IrAl and Rh in RhSi, and by 6 to 48% for Co in Cu, Rh, Ir, W and Co2Si, whose electronic state seems to switch on the way. A band of 11 images changed it by at most 5% in five crooked jumps, and twice the broadening raised Mo's by 11%. On unrelaxed jumps in PBEsol, a rough second route through the program's own linear response gave the force at the top within about 15% in Cu and Al and 35% in Mo. The single relaxation time is untested, and matters most where electrons and holes nearly cancel.", "lab check": "This method missed its lab check. Against 14 firmly measured effective charges times resistivities, nearly all in noble or simple metals, the main method had the wrong sign in 1 (sodium, whose cold cell distorted), and erred by a factor of 1.7 on average, with a wrong sign counted as tenfold. Against 14 less certain ones it had the wrong sign in 4, and the factor was 3.3. In transition metals its sign was wrong in 3 of 4. Most measurements include the direct force, and laboratories differ severalfold. We found none for Ru, Mo, Rh, Ir, W or a compound.", "host": {"formula": "W", "structure": "bcc", "space group": "Im-3m (229)", "a, b and c in r²SCAN, Å": [3.169, 3.169, 3.169]}, "jump": {"sites": "from the W site to another", "length, Å": 2.74, "in units of a, b and c": [0.5, 0.5, 0.5]}, "result": {"about": "K is the current's work over the whole jump, divided by the jump's length, the charge e and the current density. It's negative where the atom is pushed along the electrons' flow, towards the anode, and K over the metal's resistivity is the wind's part of this jump's effective charge Z*. The field's direct force isn't in it. An element's measured Z* combines all the jumps that carry it through the crystal, and a solute's also has the flow of vacancies around it.", "the wind's coefficient K, in µΩ·cm, for a current along the jump": {"r²SCAN": -258, "PBEsol": -201, "RPBE": -232, "LAK": -349}, "K with the Fermi level 0.05 eV lower and higher, in r²SCAN": [-273, -236], "direction": "As calculated, with the current along the jump, the wind pushes it along the electrons' flow in each method, and their range is 57% of their mean. K's real sign may be the opposite, since this method often had the wrong sign against the few, uncertain measurements in transition metals.", "the size of its mean force at 10 MA/cm², in r²SCAN, eV/µm": 0.26, "the highest energy over the start, with no current, eV": {"r²SCAN": 0.95, "PBEsol": 0.82, "RPBE": 0.78}, "rates": {"about": "The common logarithm of (kT/h) exp(−E/kT), per second, for this jump once the vacancy is there, with the highest energy as E. The prefactor is assumed, so it may be a power of ten or two off. In our tests, larger cells changed such barriers by up to 7%, or by up to about 2.5 powers of ten at 105 °C.", "105 °C": {"r²SCAN": 0.2, "PBEsol": 2.0, "RPBE": 2.5}, "400 °C": {"r²SCAN": 6.0, "PBEsol": 7.0, "RPBE": 7.3}}}, "along the path, in r²SCAN": {"the atom's progress along the jump at each image, Å": [0.17, 0.47, 0.77, 1.07, 1.37, 1.68, 1.97, 2.27, 2.57], "energy at each image, eV": [0.0, 0.1, 0.39, 0.75, 0.95, 0.75, 0.39, 0.1, 0.0], "K in each stretch between images, µΩ·cm": [-383, -368, -219, -216, -216, -219, -368, -384], "its nearest atoms in r²SCAN, Å": {"at the start": ["2 W at 2.72", "1 W at 2.73", "3 W at 2.81", "1 W at 2.92", "3 W at 3.02", "3 W at 3.25"], "at the top": ["6 W at 2.68"]}, "the whole defect's resistivity, µΩ·cm per at.%": {"by our script, with Ziman's formula, along the jump": {"at the start": 15.0, "at the middle image": 18.7}}}, "series": ["The electrons' wind on dissolved Pd in conductors for wiring", "The electrons' wind on atoms that jump 2.74 Å into a vacancy of W"], "structures, in r²SCAN": {"crystal": {"primitive vectors, Å": [[-1.5845, 1.5845, 1.5845], [1.5845, -1.5845, 1.5845], [1.5845, 1.5845, -1.5845]], "atoms, Å": ["W 0 0 0"], "supercell, in primitive vectors": [[4, 0, 0], [0, 4, 0], [0, 0, 4]]}, "the jump's two sites, Å": [[0.0, 0.0, 0.0], [1.5845, 1.5845, 1.5845]], "the atom and its nearest at the start, from its first site": ["Pd 0.101 0.1 0.1", "W 1.606 1.605 -1.601", "W 1.604 -1.601 1.606", "W -1.601 1.605 1.605", "W 1.598 -1.577 -1.578", "W -1.579 -1.577 1.598", "W -1.578 1.599 -1.58", "W -1.583 -1.584 -1.582", "W 3.119 0.026 0.026", "W 0.025 3.119 0.025", "W 0.025 0.025 3.119", "W -3.146 -0.003 -0.003", "W -0.003 -0.003 -3.147", "W -0.004 -3.148 -0.002", "W 3.148 3.147 0.001", "W 0.001 3.147 3.148", "W 3.149 -0.001 3.149"], "the atom and its nearest at the top, from its first site": ["Pd 0.792 0.792 0.792", "W 3.219 -0.016 -0.015", "W -1.635 1.6 1.599", "W 1.599 1.6 -1.635", "W -0.015 -0.015 3.22", "W 1.601 -1.636 1.6", "W -0.016 3.22 -0.016", "W -1.526 -1.525 1.554", "W 3.111 3.11 0.031", "W -1.527 1.552 -1.527", "W 3.111 0.032 3.112", "W 0.031 3.112 3.112", "W 1.553 -1.527 -1.527", "W 1.589 4.741 1.588", "W -0.004 -3.156 -0.004", "W -3.157 -0.005 -0.004", "W 4.742 1.589 1.589", "W 1.589 1.59 4.742", "W -0.004 -0.005 -3.157", "W 3.172 3.172 3.171", "W -1.587 -1.587 -1.586"]}, "run_times": ["r²SCAN relaxation of the perfect crystal (1 atoms): 5 s on 8 vCPUs (AMD EPYC).", "r²SCAN relaxations and nudged elastic band in the DFT code (63 atoms): 7,043 s on 16 vCPUs (Intel Xeon).", "r²SCAN single points along a jump, with their models in local orbitals, in the DFT code (63 atoms): 1,026 s on 16 vCPUs (Intel Xeon 6975P-C).", "PBEsol stresses of the perfect crystal, for its volume, in the DFT code (1 atoms): 7 s on 8 vCPUs (AMD EPYC).", "PBEsol single points along a jump, with their models in local orbitals, in the DFT code (63 atoms): 896 s on 16 vCPUs (Intel Xeon 6975P-C).", "RPBE stresses of the perfect crystal, for its volume, in the DFT code (1 atoms): 7 s on 8 vCPUs (AMD EPYC).", "RPBE single points along a jump, with their models in local orbitals, in the DFT code (63 atoms): 1,121 s on 16 vCPUs (AMD EPYC 9755).", "LAK stresses of the perfect crystal, for its volume, in the DFT code (1 atoms): 7 s on 8 vCPUs (AMD EPYC).", "LAK single points along a jump, with their models in local orbitals, in the DFT code (63 atoms): 1,478 s on 16 vCPUs (AMD EPYC 9755).", "r²SCAN residual resistivity in the DFT code (63 atoms): 268 s on 16 vCPUs (AMD EPYC 9755)."]}